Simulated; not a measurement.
{"formula": "V12O29", "space_group": "P-1", "property": "magnetic ordering temperature, exchange couplings and magnons", "method": {"name": "r²SCAN linear response, with a classical Monte Carlo", "program": "The DFT code and UppASD 6.0.2", "known_error": "On insulators it came within a fifth of the measured ordering temperature for 10 of 16 in our first test, but within a quarter for only 3 of 11 in a second, where it gave 0.5 to 5 times the measured one."}, "notes": ["The spins are turned slightly, with all the electrons free to relax, and the energy is mapped on E = −Σ J e·e over pairs of unit vectors, so a positive J favours parallel spins.", "The response is on a k-mesh of 30 points, with 832 empty bands and a smearing of 0.1 eV.", "The response leaves out the U with which the crystal was relaxed.", "The Curie–Weiss temperature is much rougher than an ordering temperature, and can have the wrong sign where couplings compete.", "An element's sites are numbered as they come in the structure.", "The remaining notes are on the crystal's structure and ground state.", "r²SCAN+U can choose the wrong magnetic order, or give one to a crystal that really has none.", "A U can give moments to a compound with one d electron that really has none, as it does the metal SrVO₃, and VO₂, whose ions really pair.", "With a U, an order of the d orbitals can distort a crystal far more than it really does."], "values": {"curie_temperature_K": null}, "structure": {"cell": {"a": 7.184, "b": 10.15, "c": 14.14, "alpha": 78.09, "beta": 82.69, "gamma": 89.99}, "sites": [["V", "2i", 0.0411, 0.3584, 0.3311], ["V", "2i", 0.054, 0.0367, 0.2848], ["V", "2i", 0.0995, 0.2914, 0.1076], ["V", "2i", 0.1603, 0.472, 0.8574], ["V", "2i", 0.1747, 0.1534, 0.7996], ["V", "2i", 0.2187, 0.4063, 0.6262], ["V", "2i", 0.2803, 0.588, 0.3798], ["V", "2i", 0.3252, 0.8474, 0.2008], ["V", "2i", 0.3386, 0.533, 0.1435], ["V", "2i", 0.4026, 0.7123, 0.8906], ["V", "2i", 0.4457, 0.9632, 0.7157], ["V", "2i", 0.4571, 0.6428, 0.6682], ["O", "2i", 0.0075, 0.2722, 0.4368], ["O", "2i", 0.0259, 0.0007, 0.3979], ["O", "2i", 0.0345, 0.5454, 0.3579], ["O", "2i", 0.062, 0.2259, 0.2558], ["O", "2i", 0.0667, 0.8667, 0.2376], ["O", "2i", 0.0907, 0.4897, 0.1685], ["O", "2i", 0.1011, 0.1395, 0.0985], ["O", "2i", 0.132, 0.3782, 0.969], ["O", "2i", 0.1454, 0.1104, 0.9127], ["O", "2i", 0.1466, 0.6542, 0.8851], ["O", "2i", 0.1824, 0.3351, 0.7762], ["O", "2i", 0.1866, 0.9814, 0.7495], ["O", "2i", 0.2002, 0.5928, 0.6995], ["O", "2i", 0.2218, 0.2557, 0.6134], ["O", "2i", 0.2495, 0.5025, 0.5016], ["O", "2i", 0.2794, 0.7427, 0.3834], ["O", "2i", 0.2978, 0.4039, 0.309], ["O", "2i", 0.312, 0.019, 0.2502], ["O", "2i", 0.3225, 0.6626, 0.2199], ["O", "2i", 0.3402, 0.3453, 0.1135], ["O", "2i", 0.3525, 0.8917, 0.0879], ["O", "2i", 0.3659, 0.6225, 0.0325], ["O", "2i", 0.4001, 0.8656, 0.8983], ["O", "2i", 0.4244, 0.5159, 0.8342], ["O", "2i", 0.4347, 0.1327, 0.763], ["O", "2i", 0.4401, 0.7752, 0.7421], ["O", "2i", 0.4634, 0.4551, 0.6419], ["O", "2i", 0.4743, 0.0009, 0.6026], ["O", "2i", 0.4765, 0.7275, 0.5621]], "relaxed_in": "r²SCAN+U (U = 1 eV on V)", "starting_structure": "a calculated one from the Materials Project"}, "ground_state": {"method": "r²SCAN+U", "program": "dft", "energy_above_hull_meV_per_atom": 27, "magnetic_order": "ferromagnetic"}, "notes_on_the_results": {"notes": ["Since this calculation closes the gap, none of the figures below is given as a value.", "In this calculation it is a metal, although the ground state has a gap, so what follows are a metal's couplings and may be far from the insulator's. Its spins are V4 1.06 and V10 0.91 μB, with what they induce around them. The moments on V9 (0.16 μB) and V3 (0.17 μB) count as induced, and not as spins. Its k-mesh is coarser than usual, since the response on the usual one is too large for what a run is given here, so the couplings are less well converged.", "The chief couplings in meV, each with the first atom's number of such neighbours: V4–V10 +2.54 (1 at 3.14 Å), +2.30 (2 at 5.11 Å), +1.14 (1 at 5.97 Å), +0.09 (1 at 9.34 Å), +0.02 (1 at 9.34 Å); V10–V10 +0.44 (1 at 5.07 Å), +5.08 (2 at 7.18 Å), +0.18 (1 at 7.18 Å); V4–V4 +1.94 (2 at 7.18 Å), +0.08 (2 at 10.55 Å).", "All of one atom's couplings add up to: V4 +12.5, V10 +19.1 meV. The model fades them out between 7 and 14 Å, and each sum is of the faded ones, though the chief couplings are given whole.", "In the model this order is stable against every small turn, so no spiral, canting or other order lies lower.", "In a classical Monte Carlo (UppASD) it orders at 18 K, against 64 K in mean field. Its couplings of over a twentieth of the strongest join the spins only into chains. The Monte Carlo's figure then rests on what little holds the order together, and on the shape of the sample that was simulated, so it isn't given as a value. Whether and where the real crystal orders would also depend on quantum fluctuations and on the anisotropy, which is left out. The Curie–Weiss temperature is +59 K.", "Magnons, by UppASD's linear spin-wave theory without anisotropy: their band is 65 meV wide, and the stiffness D of ħω = Dq² is 29 meV Å², the geometric mean of three principal values that run from 5.8 to 460. That is an exchange stiffness A of 0.05 pJ/m. The higher magnons would be broadened by the electrons' spin flips.", "The remaining notes are on the crystal's structure and ground state.", "The crystal's relaxation began in space group C2/m with 41 atoms in the primitive cell, and didn't keep that symmetry."]}, "run_times": {"this_property": ["r²SCAN single point (82 atoms, 20 k-points, spin-polarised, light settings): 2.5 min on 16 vCPUs (AMD EPYC).", "r²SCAN single point with exchange couplings, out of memory (82 atoms, 96 k-points, spin-polarised): 39 s on 16 vCPUs (AMD EPYC).", "r²SCAN single point with exchange couplings, out of memory (82 atoms, 64 k-points, spin-polarised): 13 s on 32 vCPUs (Intel Xeon).", "r²SCAN single point with exchange couplings (82 atoms, 30 k-points, spin-polarised): 92 min on 32 vCPUs (Intel Xeon).", "UppASD, classical Heisenberg Monte Carlo temperature scan with the model's ground state and spin waves (4 spins and 84 couplings per cell, supercells of some thousands of spins): 22 s on 16 vCPUs (AMD EPYC).", "Together these used 50 vCPU-hours."]}}